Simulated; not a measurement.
{"formula": "Sc3CoPd2", "space_group": "P4/mmm", "property": "orbital make-up of the electronic states", "method": {"name": "r²SCAN, with Löwdin's projections of the states", "program": "our DFT code", "known_error": "In our tests on 61 crystals, our DFT code and VASP agreed within 0.05 eV on a centre and 1 point on a share nine times in ten, but another choice of orbitals often changes a share by 10 to 60% of itself, and typically moves a centre by 0.1 eV, or by 0.3 for an early metal's d and 0.7 for a metal's p."}, "notes": ["Our DFT code projects the states on free atoms' orbitals, made orthogonal by Löwdin's method, and our own script averages over energy, so counts and shares are approximate.", "A shell's centre is the mean energy of the middle 80% of its filled states, over all its element's atoms, and its marks are the means around their 10% and 90% points. Its count includes its share of the bonds, so a formally empty shell has one too.", "Energies are from the Fermi level, and states are counted down to −12 eV, or −17 for Sc 3d. A shell may have gaps between its marks, so its centre is a mean and needn't be a level. Weight in a distant band can pull a mark far out, and the centre too.", "Densities of states are of both spins, and are converged to about 5%, except beside narrow peaks and in dips. Those at the Fermi level are averaged over about 0.1 eV, so beside a steep edge they take in its tail.", "The rest of the states lies in shells that aren't named, such as most elements' outer s, or in no orbital, as between the atoms. Most metals' empty p shells aren't projected on, so their neighbours' counts and shares take in part of that weight.", "The d shell of Sc is wide enough to take in part of the neighbours' states, so its weight in the filled states and at the Fermi level can be too high.", "The remaining notes are on the crystal's structure and ground state.", "r²SCAN puts the magnetic metals Cr, Fe and Co too low in energy beside many of their compounds, so one that has been made can seem unstable, most of all where that element is among its competing phases.", "r²SCAN can give a metal moments that are too large, or that the real one lacks, and can choose the wrong order."], "caution": "The crystal's structure or ground state is in some doubt; see the notes after the results.", "values": {"filled_shells": {"Sc 3d": {"electrons_per_atom": 1.8, "centre_eV": -2.19, "lower_mark_eV": -4.3, "upper_mark_eV": -0.4}, "Co 3d": {"electrons_per_atom": 7.9, "centre_eV": -2.04, "lower_mark_eV": -3.2, "upper_mark_eV": -1.1}, "Pd 4d": {"electrons_per_atom": 9.3, "centre_eV": -3.68, "lower_mark_eV": -4.5, "upper_mark_eV": -2.5}}, "states_at_the_fermi_level_per_eV_per_atom": 0.43, "mean_states_per_eV_per_atom_in_ranges_from_the_fermi_level": {"−1.5 to 0 eV": 0.71, "−0.3 to 0 eV": 0.49, "0 to 0.3 eV": 0.44, "0 to 1.5 eV": 0.93}, "shares_at_the_fermi_level_percent": {"Sc 3d": 51, "Pd 4d": 10, "Co 3d": 7, "the rest": 31}, "states_at_the_fermi_level_per_eV_per_atom_of_its_element": {"Sc 3d": 0.44, "Co 3d": 0.18, "Pd 4d": 0.13}}, "structure": {"cell": {"a": 3.233, "c": 9.834}, "sites": [["Sc", "1a", 0, 0, 0], ["Sc", "2g", 0, 0, 0.3446], ["Co", "1d", 0.5, 0.5, 0.5], ["Pd", "2h", 0.5, 0.5, 0.1675]], "relaxed_in": "r²SCAN", "starting_structure": "a calculated one from the Alexandria database"}, "ground_state": {"method": "r²SCAN", "program": "our DFT code", "energy_above_hull_meV_per_atom": 6, "magnetic_order": "antiferromagnetic"}, "notes_on_the_results": {"notes": ["Within 1.5 eV of the Fermi level the density of states, per eV and atom and averaged over about 0.1 eV, is highest (1.71) at +1.35 eV. Within 1.5 eV of the Fermi level it is lowest (0.39) at −0.80 eV.", "The remaining notes are on the crystal's structure and ground state.", "Against the structure on which the magnetic orders were first compared, the lowest one's relaxation strains the crystal by up to 2.3%."]}, "run_times": {"this_property": ["Our DFT code, r²SCAN single point with density of states (12 atoms, 363 k-points, 1,600-point k-mesh for the density of states, spin-polarised): 56 s on 16 vCPUs (AMD EPYC)."]}}